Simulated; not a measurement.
{"formula": "CdO", "space_group": "P6_3mc", "property": "band gap", "method": {"name": "HSE06, without phonons or spin–orbit coupling, but for the values that name the coupling", "program": "dft", "known_error": "In our tests on 31 oxides and halides of Zn, Cd, Ga, In, Ge, Sn or Sb, HSE06's gap was nearly always narrower than the measured one, by 0.55 eV on average."}, "notes": ["The change that spin–orbit coupling makes to the gap is from HSE06 made self-consistent with it."], "structure": {"cell": {"a": 3.608, "c": 11.568}, "sites": [["Cd", "2a", 0, 0, 0], ["Cd", "2b", "1/3", "2/3", 0.2503], ["O", "2a", 0, 0, 0.1909], ["O", "2b", "1/3", "2/3", 0.4404]], "relaxed_in": "r²SCAN", "starting_structure": "a calculated one from the Alexandria database"}, "values": {"band_gap_eV": 1.04, "gap_type": "direct", "valence_top_at": "Γ", "conduction_bottom_at": "Γ", "least_direct_gap_eV": 1.04, "band_gap_with_spin_orbit_eV": 1.02, "least_direct_gap_with_spin_orbit_eV": 1.02}, "measured": ["Measured on CdO (Fm-3m): optical gap 2.1 eV (mostly optical values, may exceed electronic gap).", "Measured on CdO (Fm-3m): optical gap 2.3 eV (undoped).", "Measured on CdO (Fm-3m): optical gap 2.5 eV (direct).", "Measured on CdO (Fm-3m): smallest direct gap 2.29 eV (polycrystal, optical, degenerate n-type, annealed at 1000 C, Burstein shifted, photocurrent spectroscopy).", "Measured on CdO (Fm-3m): smallest direct gap 2.29 eV (polycrystal, Burstein-shifted, degenerate n-type, 0.9-1.6e20 electrons per cm3, photocurrent quantum-yield spectra).", "Measured on CdO (Fm-3m): smallest direct gap 2.3 eV (approximate)."], "ground_state": {"method": "r²SCAN", "program": "dft", "energy_above_hull_meV_per_atom": 87, "band_gap_eV": 0.1, "magnetic_order": "none"}, "notes_on_the_results": {"notes": ["The remaining notes are on the crystal's structure and ground state.", "The crystal lies 87 meV per atom above another structure of this formula, a measured one (COD 9006671) in space group Fm-3m."]}, "run_times": {"this_property": ["HSE06 single point with band energies (8 atoms, 192 k-points, bands at 1 k-point): 26 s on 16 vCPUs (AMD EPYC).", "r²SCAN+SOC single point with band energies (8 atoms, 147 k-points, with a search for the band edges over many further k-points): 10 s on 16 vCPUs (AMD EPYC).", "HSE06+SOC single point (8 atoms, 192 k-points): 92 s on 16 vCPUs (AMD EPYC).", "Together these used 34 vCPU-minutes."]}}